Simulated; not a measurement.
{"formula": "Cs6H5F", "space_group": "C2/m", "property": "effective masses", "method": {"name": "r²SCAN+rVV10 without spin–orbit coupling or phonons, as the bare bands' conductivity masses, averaged over each edge's carriers at 300 K", "program": "The DFT code and BoltzTraP2 26.3.1", "known_error": "In our tests against HSE06 with spin–orbit coupling, r²SCAN's mean masses were 8% off for the electrons of 12 semiconductors and 13% off for the holes of nine, which were mostly too light."}, "notes": ["A carrier's mass is the harmonic mean over directions.", "The distance to the next band is the least at one k-point, among the states within 0.1 eV of the edge.", "Coordinates of k are in the reciprocal axes of the conventional cell.", "The remaining notes are on the crystal's structure and ground state.", "The gap in r²SCAN+rVV10 is typically 20 to 30% too narrow, by our tests."], "values": {"electron_mass_mₑ": 0.57, "electron_masses_by_direction_mₑ": {"at 17° from the normal to the ab plane": 0.55, "across that direction": 0.58}, "electron_density_of_states_mass_mₑ": 1.3, "effective_density_of_conduction_states_at_300_K_per_cm3": 3.8e+19, "conduction_bottom_at": "zone-boundary point k = (0.5, 0.5, −0.5)", "distance_to_the_next_conduction_band_eV": 0.5, "hole_mass_mₑ": 1.2, "hole_masses_by_direction_mₑ": {"at 3° from the normal to the ab plane": 1.0, "at 3° from a": 1.1, "along b": 1.9}, "hole_density_of_states_mass_mₑ": 2.3, "effective_density_of_valence_states_at_300_K_per_cm3": 8.9e+19, "valence_top_at": "Γ", "distance_to_the_next_valence_band_eV": 0.14}, "structure": {"cell": {"a": 7.616, "b": 13.192, "c": 7.61, "beta": 109.51}, "sites": [["Cs", "4i", 0.2585, 0, 0.7425], ["Cs", "8j", 0.2432, 0.3382, 0.7449], ["H", "2a", 0, 0, 0], ["H", "4g", 0, 0.3314, 0], ["H", "4h", 0, 0.1661, 0.5], ["F", "2d", 0, 0.5, 0.5]], "relaxed_in": "r²SCAN+rVV10", "starting_structure": "a calculated one from the Alexandria database"}, "ground_state": {"method": "r²SCAN+rVV10", "program": "dft", "energy_above_hull_meV_per_atom": 8, "magnetic_order": "none"}, "notes_on_the_results": {"notes": ["The conduction band comes within 0.02 eV of its bottom at Γ too."]}, "run_times": {"this_property": ["r²SCAN+rVV10 single point with band energies, 5 runs (12 atoms, 3×3×3 k-mesh): from 9 s (bands at 52 k-points) to 12 s (bands at 320 k-points) on 16 vCPUs (AMD EPYC), summing to 54 s.", "BoltzTraP2, band interpolation and Boltzmann transport (12 atoms, 5 bands, 555 irreducible k-points): 5 s on 4 vCPUs (AMD EPYC).", "Together these used 15 vCPU-minutes."]}}